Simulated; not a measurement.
{"formula": "SiS2", "space_group": "P2_1/c", "property": "doping limits", "method": {"name": "r²SCAN+rVV10 supercells of the charged native defects, at one k-point, corrected for their size, and set against HSE06's band edges", "program": "VASP 6.6.1, with our DFT code for the band edges and the permittivity, and pydefect 0.10.1 for the correction", "known_error": "Where two crystals' limits differed by 0.75 eV or more, the one with the lower value had reached the higher measured carrier density in 26 of 26 p-type pairs, mostly against three oxides, and 36 of 47 n-type ones, and in wide gaps the limits can be too hopeful by 0.7 eV or more."}, "notes": ["The limits are from vacancies of Si and S; interstitial Si and S; the antisites S on Si and Si on S. Net charges are in brackets, with any spin. With its electrons paired, each is taken at its usual charges. Unpaired electrons are tried where one of those states has a level for them. A listed state needn't be the defect's stable one anywhere in the gap, and at a high charge may include carriers that the host traps beside it. The supercell has 48 atoms, and its images lie 10.8 Å apart. There, at one mean-value k-point, away from Γ, VASP relaxed 21 defect structures with PBEsol, and then, with r²SCAN+rVV10, each defect's best at each charge that it held. A relaxation stops, often at its first step in the second functional, once it is predicted to gain under 4 meV more in the first or 8 meV in the second, and that gain is counted. One that runs out of steps may have up to 50 meV left. The size correction (after Kumagai and Oba) uses a static permittivity of 4.1 to 6.7 by axis.", "A limit is the Fermi level at which the first of these native defects costs nothing, and says nothing of whether a dopant dissolves or is shallow.", "The remaining notes are on the crystal's structure and ground state.", "The gap in r²SCAN+rVV10 is typically 20 to 30% too narrow, by our tests."], "caution": "Some of these results are doubtful; see the notes after them.", "structure": {"cell": {"a": 6.192, "b": 7.814, "c": 5.843, "beta": 103.78}, "sites": [["Si", "4e", 0.1223, 0.1352, 0.1171], ["S", "4e", 0.2286, 0.6065, 0.5115], ["S", "4e", 0.2521, 0.1412, 0.4903]], "relaxed_in": "r²SCAN+rVV10", "starting_structure": "a calculated one from the Materials Project"}, "values": {"host_band_gap_eV": 4.08, "p_type_limit_above_valence_band_eV": null, "n_type_limit_below_conduction_band_eV": -0.39, "growth_for_these_limits": "the best for each doping"}, "ground_state": {"method": "r²SCAN+rVV10", "program": "our DFT code", "energy_above_hull_meV_per_atom": 0, "magnetic_order": "none"}, "notes_on_the_results": {"notes": ["Aligned by the mean electrostatic potential, HSE06's valence-band top lies 0.45 eV below r²SCAN+rVV10's, and its conduction-band bottom 0.25 eV above r²SCAN+rVV10's, whose gap is 3.38 eV with the supercell's settings. The chemical potentials are bounded by the crystal's competing phases, calculated in our DFT code with r²SCAN+rVV10 at 0 K. Any lower form of its own formula is ignored.", "p-type limit: not settled, since the whole cell rearranged around one form of interstitial Si (4+), which might pin first. The structures that did settle put it at −0.32 eV or more, counted from the valence-band top into the gap. Only with the Fermi level at that value would the S vacancy (2+) and S on Si (2+) cost nothing. This is with chemical potentials, counted from the elements at 0 K, of −1.93 eV for Si and −0.17 eV for S.", "In that growth, with the Fermi level at the valence-band top, the formation energies, in the order in which the donors would pin it, are 0.64 eV for the S vacancy (2+), 0.64 eV for S on Si (2+), 2.19 eV for interstitial Si (4+), 1.81 eV for interstitial Si (3+, spin 1/2) and 2.47 eV for the S vacancy (+, spin 1/2). Where a defect costs more at a greater charge, by these energies it never takes that charge with the Fermi level in the gap. Around the S vacancy (2+), one Si atom nearby moves 1.6 Å away from the site, and then has 4 S at 2.10 to 2.35 Å, while one other Si atom moves 1.3 Å away from the site.", "n-type limit: −0.39 eV, counted from the conduction-band bottom into the gap, and so inside the band. Only with the Fermi level there would interstitial S (2−) cost nothing. In a gap this wide, the error in that edge leaves it open whether n-type doping is hindered. This is in the growth that favours n-type doping most, with chemical potentials, counted from the elements at 0 K, of 0.00 eV for Si and −1.13 eV for S, in equilibrium with elemental Si.", "In that growth, with the Fermi level at the conduction-band bottom, the formation energies, in the order in which the acceptors would pin it, are 0.79 eV for interstitial S (2−), 0.81 eV for the S vacancy (2−), 1.99 eV for the Si vacancy (4−), 1.92 eV for the Si vacancy (3−, spin 1/2), 1.29 eV for Si on S (2−), 1.00 eV for the S vacancy (−, spin 1/2), 1.24 eV for Si on S (−, spin 1/2) and 1.71 eV for interstitial S (−, spin 1/2). Where a defect costs more at a greater charge, by these energies it never takes that charge with the Fermi level in the gap. Interstitial S (2−) has 2 Si at 2.11 to 2.14 Å, and 2 S atoms have moved 0.8 to 1.1 Å away from it.", "HSE06 often falls short in a gap this wide. DD-RSH-CAM, a hybrid whose exact exchange follows the crystal's screening in r²SCAN, puts the band edges 5.0 eV apart, by our DFT code and without spin–orbit coupling. With its edges in place of HSE06's, the same defects would give an n-type limit of 0.00 eV. In our tests on four oxides and nitrides, published n-type limits lay within about 0.2 eV of DD-RSH-CAM's, and three p-type ones between the two hybrids'.", "S on Si (+) is left out, since it doesn't hold that charge here, and takes electrons from the valence band or from distant atoms. Whether a defect holds a charge was tested only in PBEsol or r²SCAN, so a state that is left out might be held with the Fermi level between r²SCAN's band edge and HSE06's."]}, "run_times": {"this_property": ["Our DFT code, r²SCAN single point, 2 runs (12 atoms): 7 s (36 k-points) and 8 s (150 k-points) on 4 vCPUs.", "Our DFT code, r²SCAN single point with band energies, 3 runs (12 atoms): from 8 s (36 k-points, bands at 20 k-points) to 20 s (36 k-points, bands at 109 k-points) on 4 vCPUs (Intel Xeon), summing to 38 s.", "Our DFT code, HSE06 single point with band energies (12 atoms, 20 k-points, bands at 5 k-points): 48 s on 16 vCPUs (AMD EPYC).", "Our DFT code, r²SCAN DFPT Γ-point phonons, permittivity and Born charges with their ground state (12 atoms, 36 k-points, further k-points of its own for the field's response): 50 s on 4 vCPUs (Intel Xeon 6975P-C).", "pydefect, finite-size charge corrections, 34 runs: 2 to 4 s each on 4 vCPUs, summing to 76 s.", "Our DFT code, r²SCAN DFPT permittivity and Born charges with their ground state (12 atoms, 36 k-points, further k-points of its own for the field's response): 23 s on 4 vCPUs (AMD EPYC 9R45).", "Our DFT code, RPA@r²SCAN dielectric matrix at one q-point with its ground state (12 atoms, 3 k-points, 1,146 empty bands, 150 eV screening cutoff): 27 s on 16 vCPUs (Intel Xeon).", "Our DFT code, DD-RSH-CAM single point (12 atoms, 20 k-points): 23 s on 16 vCPUs (AMD EPYC).", "Our DFT code, DD-RSH-CAM's screened stand-in single point with band energies (12 atoms, 20 k-points, bands at 5 k-points): 2.2 min on 16 vCPUs (Intel Xeon).", "Its runs, timed or not, include those on the perfect crystal, and any on an element, but not those behind its hull of competing phases."]}}